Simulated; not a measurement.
{"formula": "Sc2Pt7Al12", "space_group": "P-6", "property": "plasma frequency and Fermi velocity", "method": {"name": "r²SCAN", "program": "The DFT code and BoltzTraP2 26.3.1", "known_error": "In our tests on 28 metals, its plasma frequencies missed the measured ones by 13% in the median and were mostly too high, most of all in the magnets Fe and FeSn, at 1.7 and 2.6 times the measured."}, "notes": ["BoltzTraP2 interpolated the bands from 551 irreducible k-points. The sums over the Fermi surface are at 300 K, without spin–orbit coupling. The plasma frequency is Drude's, unscreened. All electrons are taken to have one mean free path λ, which isn't calculated. Correlations that make electrons heavier are left out."], "values": {"plasma_frequency_eV": 3.45, "rms_fermi_velocity_1e5_m_per_s": 4.79, "resistivity_times_mean_free_path_1e-16_ohm_m2": 20.8, "lowest_plasma_frequency_eV": 2.68, "highest_plasma_frequency_eV": 4.61, "resistivity_times_mean_free_path_along_best_axis_1e-16_ohm_m2": 12.5, "resistivity_times_mean_free_path_along_worst_axis_1e-16_ohm_m2": 31.0}, "structure": {"cell": {"a": 10.547, "c": 3.553}, "sites": [["Sc", "1a", 0, 0, 0], ["Sc", "1d", "1/3", "2/3", 0.5], ["Pt", "1e", "2/3", "1/3", 0], ["Pt", "3j", 0.0774, 0.462, 0], ["Pt", "3k", 0.2459, 0.2048, 0.5], ["Al", "3j", 0.1116, 0.7172, 0], ["Al", "3j", 0.393, 0.1691, 0], ["Al", "3k", 0.0503, 0.2766, 0.5], ["Al", "3k", 0.5197, 0.417, 0.5]], "relaxed_in": "r²SCAN", "starting_structure": "a calculated one from the Alexandria database"}, "ground_state": {"method": "r²SCAN", "program": "dft", "energy_above_hull_meV_per_atom": 88, "magnetic_order": "none"}, "notes_on_the_results": {"notes": ["The plasma frequency is 2.68 eV in the ab plane and 4.61 along c, with a root mean square of 3.45. On their own k-mesh, these sums have 0.32 states per eV and atom at the Fermi level.", "The resistivity times λ is 31.0 × 10⁻¹⁶ Ω m² in the ab plane and 12.5 along c, with a harmonic mean of 20.8."]}, "run_times": {"this_property": ["r²SCAN single point with band energies, 7 runs (21 atoms, 176 k-points): from 27 s (bands at 35 k-points) to 1.8 min (bands at 551 k-points) on 16 vCPUs (Intel Xeon), summing to 8.2 min.", "BoltzTraP2, band interpolation and Boltzmann transport, 4 runs (21 atoms, 9 bands): from 3 s (90 irreducible k-points) to 7 s (551 irreducible k-points) on 4 vCPUs (AMD EPYC), summing to 21 s.", "Together these used 2.2 vCPU-hours."]}}